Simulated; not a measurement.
{"formula": "CrNiIr2", "space_group": "Pmmm", "property": "magnetic ground state among collinear orders", "method": {"name": "r²SCAN", "program": "dft", "known_error": "On metals of V to Ni other than oxides and halides in our tests, it told rightly whether a magnet has a net moment or is an antiferromagnet in 82 of 96, made strong magnets' net moments 14% too large on average, and gave moments to 13 of 22 that have no magnetic order. Its competing phases and elements may have used any of our builds. Put on one zero, their energies agreed within 0.13 meV per atom in nine of ten, but about one magnetic run in fifty ended in another state."}, "notes": ["The moments are spins alone, and a site's is that within a sphere whose radius is about 0.4 of its atom's shortest bond.", "The values with spin–orbit coupling rest on a further run, with no atom moved and the spins started along c. All the others leave it out.", "Moments that are too large can reverse the polarisation's sign, as they do in iron.", "r²SCAN puts the magnetic metals Cr, Fe and Co too low in energy beside many of their compounds, so one that has been made can seem unstable, most of all where that element is among its competing phases.", "In our tests r²SCAN made most magnetic metals' net moments too large, a few by over half. A weak moment can be several times too large, and even a large one may not be real."], "caution": "Some of these results are doubtful; see the notes after them.", "values": {"magnetic_order": "ferrimagnetic", "kind_of_order_is_decided_in_this_method": false, "net_moment_μB_per_formula_unit": 0.88, "magnetisation_T": 0.2, "site_moments_μB": {"Cr": [2.02, -2.18], "Ni": [0.71, 0.54], "Ir": 0.19}, "spin_polarisation_at_fermi_level_percent": -22, "with_spin_orbit": {"sizes_of_spin_moments_μB": {"Cr": 2.13, "Ni": {"from": 0.49, "to": 0.63}, "Ir": 0.16}, "net_spin_moment_μB_per_formula_unit": 0.8}, "without_it_on_the_same_k_points": {"sizes_of_spin_moments_μB": {"Cr": {"from": 2.05, "to": 2.21}, "Ni": {"from": 0.58, "to": 0.72}, "Ir": 0.21}, "net_spin_moment_μB_per_formula_unit": 0.95}, "list_of_orders": [{"order": "Cr opposed to Ni (spins opposed in all of the Cr–Ni pairs at 2.68 Å, none of the Cr–Cr pairs at 2.71 Å, none of the Ni–Ni pairs at 2.71 Å and none of the Cr–Cr pairs at 3.57 Å) (0.8 μB on Ni)", "energy_meV_per_magnetic_atom": 0}, {"order": "spins opposed in all of the Cr–Ni pairs at 2.68 Å, all of the Cr–Cr pairs at 2.71 Å, all of the Ni–Ni pairs at 2.71 Å and all of the Cr–Cr pairs at 3.57 Å", "energy_meV_per_magnetic_atom": 9.6}, {"order": "spins opposed in all of the Cr–Cr pairs at 2.71 Å and all at 3.57 Å (0.1 μB on Ni)", "energy_meV_per_magnetic_atom": 11.4}]}, "structure": {"cell": {"a": 2.679, "b": 3.621, "c": 5.333}, "sites": [["Cr", "1a", 0, 0, 0], ["Ni", "1c", 0, 0, 0.5], ["Ir", "2t", 0.5, 0.5, 0.2524]], "relaxed_in": "r²SCAN", "starting_structure": "a calculated one from the Alexandria database"}, "ground_state": {"method": "r²SCAN", "program": "dft", "energy_above_hull_meV_per_atom": 83}, "notes_on_the_results": {"notes": ["By their coarse meshes of k-points, the list's energies can be several meV off.", "The polarisation is averaged over about 0.1 eV, and is negative since it favours the minority spin.", "The magnetic order is undecided, since the lowest states are too close to rank with confidence. One of them has a net moment of 0.5 μB per formula unit, and the values are for another. Spins are opposed in half of the Cr–Ni pairs at 2.67 Å and in all of the Cr–Cr pairs at 2.68 Å.", "This is the lowest state found from 14 collinear starts. The list's distances and energies, per Cr or Ni atom, are from rougher runs with fewer k-points, on the structure relaxed from parallel spins. The order that ends lowest has half of Cr–Ni at 2.68 Å, all of Cr–Cr at 2.71 Å, none of Ni–Ni at 2.71 Å and all of Cr–Cr at 3.57 Å opposed. With the two compared states relaxed and with the full k-points, this state lies 0.3 meV per Cr or Ni atom below the state that parallel spins led to. The order that is lowest in the list ends 0.3 meV per Cr or Ni atom above this one. Some spins of a parallel start turned over by themselves, so there is no relaxed parallel state to compare with. The list leaves out further states, from +13.8 up."]}}